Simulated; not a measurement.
{"formula": "Cs2AuH", "space_group": "Cmcm", "property": "band gap under pressure", "method": {"name": "r²SCAN+rVV10, from cells of slightly less and more volume with the shape and atoms relaxed, at 0 K", "program": "dft", "known_error": "In our tests of r²SCAN on nine mostly stiff crystals without moments, the gap's dE/d ln V was on average 1.0 eV from the measured one and its dE/dP 7 meV per GPa, though a soft crystal's error per GPa can be many times that."}, "notes": ["The slopes leave out spin–orbit coupling, which can change them."], "caution": "The crystal's structure or ground state is in some doubt; see the notes after the results.", "values": {"gap_slope_with_pressure_meV_per_GPa": -179, "gap_slope_with_log_volume_eV": 2.25, "least_direct_gap_slope_with_log_volume_eV": 2.23, "hydrostatic_bulk_modulus_GPa": 12.6}, "structure": {"cell": {"a": 4.774, "b": 25.404, "c": 4.745}, "sites": [["Cs", "4c", 0, 0.0729, 0.25], ["Cs", "4c", 0, 0.3131, 0.25], ["Au", "4c", 0, 0.4668, 0.25], ["H", "4c", 0, 0.1932, 0.25]], "relaxed_in": "r²SCAN+rVV10", "starting_structure": "a calculated one from the Alexandria database"}, "ground_state": {"method": "r²SCAN+rVV10", "program": "dft", "energy_above_hull_meV_per_atom": 27, "band_gap_eV": 0.51, "band_gap_with_spin_orbit_eV": 0.53, "magnetic_order": "none"}, "notes_on_the_results": {"notes": ["With 2% less and more volume (steps of 0.02 in ln V), and the shape and atoms relaxed, the pressure changes by +0.26 and −0.24 GPa, which is a bulk modulus of 12.6 GPa. Each 1% of volume changes a by 0.45%, b by 0.25% and c by 0.30%.", "The r²SCAN+rVV10 gap changes by −46 meV when squeezed and by +44 meV when stretched, so dE/d ln V is 2.25 eV and dE/dP is −178.6 meV per GPa.", "The gap stays direct, so the least direct gap has nearly the same slope.", "The remaining notes are on the crystal's structure and ground state.", "At its size, the gap in r²SCAN+rVV10 is typically 20 to 40% too narrow, by our tests, and can be under half the real one."]}, "run_times": {"this_property": ["r²SCAN+rVV10 relaxation in a fixed cell, 8 runs (8 atoms, 128 k-points): from 6 s (1 step) to 29 s (3 steps) on 16 vCPUs (Intel Xeon), summing to 1.7 min.", "r²SCAN+rVV10 single point with band energies, 3 runs (8 atoms, 80 k-points): from 13 s to 14 s (both of those: bands at 35 k-points) on 4 vCPUs (Intel Xeon), summing to 40 s.", "Together these used 30 vCPU-minutes."]}}